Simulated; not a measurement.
{"formula": "BaMn3(PO4)3", "space_group": "Imma", "property": "shifts of the vibrations at Γ with pressure", "method": {"name": "harmonic modes at Γ, from force constants by displacements in r²SCAN+U, in cells with 1% less and more volume, with the shape and atoms relaxed, in the same magnetic order", "program": "The DFT code, with our own scripts for the modes and their slopes", "known_error": "We haven't tested a magnet's slopes against measurement, but in 14 insulators without moments, half of 62 measured slopes, all under 10 cm⁻¹ per GPa, were met within 0.4."}, "notes": ["A Grüneisen parameter is −d ln ν/d ln V, and a slope is that times the frequency over the bulk modulus, both at zero pressure and 0 K.", "In our tests, two codes' Grüneisen parameters differed by up to 0.15 for lines above 170 cm⁻¹, and mostly by up to 0.4 for those from 90 to 150, and none under 90 was compared. For a line near 90 cm⁻¹ that pressure softens fast, they were −5.9 and −4.4.", "Polar modes are taken at their transverse frequencies.", "The remaining notes are on the crystal's structure and ground state.", "In our tests on oxides of divalent Mn or Ni, the gap in r²SCAN with a U was mostly too narrow, by up to 1.8 eV.", "r²SCAN+U can choose the wrong magnetic order, or give one to a crystal that really has none."], "caution": "The crystal's structure or ground state is in some doubt; see the notes after the results.", "structure": {"cell": {"a": 10.407, "b": 14.005, "c": 6.729}, "sites": [["Ba", "4e", 0, 0.25, 0.3871], ["Mn", "4a", 0, 0, 0], ["Mn", "8g", 0.25, 0.6322, 0.25], ["P", "4e", 0, 0.25, 0.8995], ["P", "8g", 0.25, 0.0707, 0.25], ["O", "8h", 0, 0.1598, 0.0263], ["O", "8i", 0.1183, 0.25, 0.7581], ["O", "16j", 0.1381, 0.0018, 0.7999], ["O", "16j", 0.2113, 0.1304, 0.4287]], "relaxed_in": "r²SCAN+U (U = 1.7 eV on Mn)", "starting_structure": "a measured one from the Crystallography Open Database"}, "values": {"highest_mode_slope_cm-1_per_GPa": 4.9, "highest_mode_gruneisen_parameter": 0.45, "least_gruneisen_parameter_of_modes_from_50_cm-1": -0.8, "modes": [{"frequency_cm-1": 67, "symmetry": "B3g", "allowed_in": "Raman", "gruneisen_parameter": 0.3, "slope_cm-1_per_GPa": 0.2, "kinetic_energy_and_motion": "Ba 83%"}, {"frequency_cm-1": 79, "symmetry": "Ag", "allowed_in": "Raman", "gruneisen_parameter": 0.0, "slope_cm-1_per_GPa": 0.0, "kinetic_energy_and_motion": "Ba 71%, O 18%"}, {"frequency_cm-1": 79, "symmetry": "B1g", "allowed_in": "Raman", "gruneisen_parameter": -0.8, "slope_cm-1_per_GPa": -0.6, "kinetic_energy_and_motion": "Mn 41%, O 40%, P 19%; shifts PO₄ groups"}, {"frequency_cm-1": 84, "symmetry": "B3u", "allowed_in": "infrared", "gruneisen_parameter": 0.5, "slope_cm-1_per_GPa": 0.4, "kinetic_energy_and_motion": "Mn 37%, Ba 36%, O 21%"}, {"frequency_cm-1": 88, "symmetry": "B2g", "allowed_in": "Raman", "gruneisen_parameter": 1.1, "slope_cm-1_per_GPa": 0.9, "kinetic_energy_and_motion": "Ba 73%"}, {"frequency_cm-1": 90, "symmetry": "B3g", "allowed_in": "Raman", "gruneisen_parameter": -0.7, "slope_cm-1_per_GPa": -0.7, "kinetic_energy_and_motion": "Mn 55%, O 31%"}, {"frequency_cm-1": 97, "symmetry": "B2u", "allowed_in": "infrared", "gruneisen_parameter": 1.0, "slope_cm-1_per_GPa": 0.9, "kinetic_energy_and_motion": "Ba 74%"}, {"frequency_cm-1": 100, "symmetry": "B1u", "allowed_in": "infrared", "gruneisen_parameter": 0.8, "slope_cm-1_per_GPa": 0.8, "kinetic_energy_and_motion": "Ba 45%, Mn 25%, O 21%"}, {"frequency_cm-1": 121, "symmetry": "B2g", "allowed_in": "Raman", "gruneisen_parameter": 0.3, "slope_cm-1_per_GPa": 0.3, "kinetic_energy_and_motion": "O 52%, Ba 21%, P 15%"}, {"frequency_cm-1": 122, "symmetry": "B1g", "allowed_in": "Raman", "gruneisen_parameter": -0.7, "slope_cm-1_per_GPa": -0.8, "kinetic_energy_and_motion": "Mn 69%, O 29%"}, {"frequency_cm-1": 123, "symmetry": "B3u", "allowed_in": "infrared", "gruneisen_parameter": 1.2, "slope_cm-1_per_GPa": 1.5, "kinetic_energy_and_motion": "Mn 37%, Ba 34%, O 21%"}, {"frequency_cm-1": 126, "symmetry": "B1u", "allowed_in": "infrared", "gruneisen_parameter": 1.7, "slope_cm-1_per_GPa": 2.0, "kinetic_energy_and_motion": "Mn 50%, O 32%"}, {"frequency_cm-1": 127, "symmetry": "B3g", "allowed_in": "Raman", "gruneisen_parameter": -0.5, "slope_cm-1_per_GPa": -0.6, "kinetic_energy_and_motion": "Mn 63%, O 22%"}, {"frequency_cm-1": 136, "symmetry": "Au", "allowed_in": "neither Raman nor infrared", "gruneisen_parameter": -0.5, "slope_cm-1_per_GPa": -0.7, "kinetic_energy_and_motion": "O 48%, Mn 41%"}, {"frequency_cm-1": 144, "symmetry": "B3u", "allowed_in": "infrared", "gruneisen_parameter": 0.7, "slope_cm-1_per_GPa": 1.0, "kinetic_energy_and_motion": "Mn 47%, O 33%, P 17%"}, {"frequency_cm-1": 147, "symmetry": "B1g", "allowed_in": "Raman", "gruneisen_parameter": 1.0, "slope_cm-1_per_GPa": 1.4, "kinetic_energy_and_motion": "O 65%, Mn 23%"}, {"frequency_cm-1": 154, "symmetry": "B1u", "allowed_in": "infrared", "gruneisen_parameter": 0.3, "slope_cm-1_per_GPa": 0.5, "kinetic_energy_and_motion": "Mn 56%, O 35%"}, {"frequency_cm-1": 167, "symmetry": "B3g", "allowed_in": "Raman", "gruneisen_parameter": 1.2, "slope_cm-1_per_GPa": 2.0, "kinetic_energy_and_motion": "O 64%, Mn 20%"}, {"frequency_cm-1": 168, "symmetry": "B2u", "allowed_in": "infrared", "gruneisen_parameter": -0.1, "slope_cm-1_per_GPa": -0.1, "kinetic_energy_and_motion": "O 58%, Mn 39%"}, {"frequency_cm-1": 171, "symmetry": "B3u", "allowed_in": "infrared", "gruneisen_parameter": 1.28, "slope_cm-1_per_GPa": 2.1, "kinetic_energy_and_motion": "O 70%, Mn 22%"}, {"frequency_cm-1": 177, "symmetry": "Ag", "allowed_in": "Raman", "gruneisen_parameter": 0.82, "slope_cm-1_per_GPa": 1.4, "kinetic_energy_and_motion": "O 56%, P 24%; shifts PO₄ groups"}, {"frequency_cm-1": 184, "symmetry": "B1u", "allowed_in": "infrared", "gruneisen_parameter": 2.79, "slope_cm-1_per_GPa": 5.0, "kinetic_energy_and_motion": "Mn 59%, O 34%"}, {"frequency_cm-1": 185, "symmetry": "B1g", "allowed_in": "Raman", "gruneisen_parameter": 0.18, "slope_cm-1_per_GPa": 0.3, "kinetic_energy_and_motion": "O 74%, Mn 21%; turns PO₄ groups"}, {"frequency_cm-1": 186, "symmetry": "B2u", "allowed_in": "infrared", "gruneisen_parameter": 1.62, "slope_cm-1_per_GPa": 2.9, "kinetic_energy_and_motion": "Mn 93%"}, {"frequency_cm-1": 191, "symmetry": "B2g", "allowed_in": "Raman", "gruneisen_parameter": 1.3, "slope_cm-1_per_GPa": 2.4, "kinetic_energy_and_motion": "O 75%"}, {"frequency_cm-1": 196, "symmetry": "Au", "allowed_in": "neither Raman nor infrared", "gruneisen_parameter": 1.15, "slope_cm-1_per_GPa": 2.2, "kinetic_energy_and_motion": "O 66%, Mn 20%"}, {"frequency_cm-1": 204, "symmetry": "B3u", "allowed_in": "infrared", "gruneisen_parameter": 0.94, "slope_cm-1_per_GPa": 1.9, "kinetic_energy_and_motion": "O 85%; turns PO₄ groups"}, {"frequency_cm-1": 207, "symmetry": "B3g", "allowed_in": "Raman", "gruneisen_parameter": 2.62, "slope_cm-1_per_GPa": 5.2, "kinetic_energy_and_motion": "O 73%"}, {"frequency_cm-1": 210, "symmetry": "Ag", "allowed_in": "Raman", "gruneisen_parameter": 1.95, "slope_cm-1_per_GPa": 4.0, "kinetic_energy_and_motion": "O 56%, P 22%, Ba 21%; shifts PO₄ groups"}, {"frequency_cm-1": 213, "symmetry": "B1u", "allowed_in": "infrared", "gruneisen_parameter": 1.9, "slope_cm-1_per_GPa": 3.9, "kinetic_energy_and_motion": "O 53%, Ba 21%, P 19%; shifts PO₄ groups"}, {"frequency_cm-1": 221, "symmetry": "B2u", "allowed_in": "infrared", "gruneisen_parameter": 3.79, "slope_cm-1_per_GPa": 8.1, "kinetic_energy_and_motion": "O 75%, P 19%; shifts PO₄ groups"}, {"frequency_cm-1": 223, "symmetry": "B3g", "allowed_in": "Raman", "gruneisen_parameter": 3.13, "slope_cm-1_per_GPa": 6.7, "kinetic_energy_and_motion": "O 69%, P 27%; shifts PO₄ groups"}, {"frequency_cm-1": 224, "symmetry": "B2g", "allowed_in": "Raman", "gruneisen_parameter": 0.55, "slope_cm-1_per_GPa": 1.2, "kinetic_energy_and_motion": "O 96%; turns PO₄ groups"}, {"frequency_cm-1": 225, "symmetry": "B1u", "allowed_in": "infrared", "gruneisen_parameter": 0.8, "slope_cm-1_per_GPa": 1.7, "kinetic_energy_and_motion": "Mn 72%, O 23%"}, {"frequency_cm-1": 229, "symmetry": "B1g", "allowed_in": "Raman", "gruneisen_parameter": 3.39, "slope_cm-1_per_GPa": 7.5, "kinetic_energy_and_motion": "O 66%, Mn 20%; stretches Mn–O"}, {"frequency_cm-1": 230, "symmetry": "B2u", "allowed_in": "infrared", "gruneisen_parameter": 1.18, "slope_cm-1_per_GPa": 2.6, "kinetic_energy_and_motion": "O 72%, P 16%"}, {"frequency_cm-1": 233, "symmetry": "Au", "allowed_in": "neither Raman nor infrared", "gruneisen_parameter": 0.64, "slope_cm-1_per_GPa": 1.4, "kinetic_energy_and_motion": "O 83%; turns PO₄ groups"}, {"frequency_cm-1": 243, "symmetry": "B1g", "allowed_in": "Raman", "gruneisen_parameter": 1.65, "slope_cm-1_per_GPa": 3.9, "kinetic_energy_and_motion": "O 76%, Mn 20%; turns PO₄ groups"}, {"frequency_cm-1": 243, "symmetry": "B3u", "allowed_in": "infrared", "gruneisen_parameter": 1.52, "slope_cm-1_per_GPa": 3.6, "kinetic_energy_and_motion": "O 51%, Mn 27%, P 21%; shifts PO₄ groups"}, {"frequency_cm-1": 251, "symmetry": "B1u", "allowed_in": "infrared", "gruneisen_parameter": 1.34, "slope_cm-1_per_GPa": 3.2, "kinetic_energy_and_motion": "O 61%, Mn 27%"}, {"frequency_cm-1": 254, "symmetry": "B2g", "allowed_in": "Raman", "gruneisen_parameter": 0.94, "slope_cm-1_per_GPa": 2.3, "kinetic_energy_and_motion": "O 49%, Mn 32%, P 19%"}, {"frequency_cm-1": 254, "symmetry": "B3g", "allowed_in": "Raman", "gruneisen_parameter": 2.08, "slope_cm-1_per_GPa": 5.1, "kinetic_energy_and_motion": "O 73%, Mn 19%; turns PO₄ groups"}, {"frequency_cm-1": 255, "symmetry": "Ag", "allowed_in": "Raman", "gruneisen_parameter": 0.78, "slope_cm-1_per_GPa": 1.9, "kinetic_energy_and_motion": "O 77%, Mn 21%; turns PO₄ groups"}, {"frequency_cm-1": 259, "symmetry": "B3u", "allowed_in": "infrared", "gruneisen_parameter": 1.62, "slope_cm-1_per_GPa": 4.1, "kinetic_energy_and_motion": "O 71%, Mn 24%; turns PO₄ groups"}, {"frequency_cm-1": 266, "symmetry": "B1u", "allowed_in": "infrared", "gruneisen_parameter": 2.29, "slope_cm-1_per_GPa": 5.9, "kinetic_energy_and_motion": "O 65%, Mn 33%; stretches Mn–O"}, {"frequency_cm-1": 267, "symmetry": "B3g", "allowed_in": "Raman", "gruneisen_parameter": 2.46, "slope_cm-1_per_GPa": 6.3, "kinetic_energy_and_motion": "O 69%, P 18%; stretches Mn–O"}, {"frequency_cm-1": 271, "symmetry": "Au", "allowed_in": "neither Raman nor infrared", "gruneisen_parameter": 1.26, "slope_cm-1_per_GPa": 3.3, "kinetic_energy_and_motion": "O 73%, Mn 24%; turns PO₄ groups"}, {"frequency_cm-1": 276, "symmetry": "Ag", "allowed_in": "Raman", "gruneisen_parameter": 1.42, "slope_cm-1_per_GPa": 3.8, "kinetic_energy_and_motion": "Mn 61%, O 33%"}, {"frequency_cm-1": 278, "symmetry": "B3u", "allowed_in": "infrared", "gruneisen_parameter": 2.31, "slope_cm-1_per_GPa": 6.2, "kinetic_energy_and_motion": "O 68%, Mn 27%; stretches Mn–O"}, {"frequency_cm-1": 288, "symmetry": "B2u", "allowed_in": "infrared", "gruneisen_parameter": 1.84, "slope_cm-1_per_GPa": 5.1, "kinetic_energy_and_motion": "Mn 46%, O 45%; stretches Mn–O"}, {"frequency_cm-1": 296, "symmetry": "B1g", "allowed_in": "Raman", "gruneisen_parameter": 1.82, "slope_cm-1_per_GPa": 5.2, "kinetic_energy_and_motion": "O 89%; turns PO₄ groups"}, {"frequency_cm-1": 300, "symmetry": "B3g", "allowed_in": "Raman", "gruneisen_parameter": 2.02, "slope_cm-1_per_GPa": 5.9, "kinetic_energy_and_motion": "O 83%; turns PO₄ groups"}, {"frequency_cm-1": 305, "symmetry": "B2u", "allowed_in": "infrared", "gruneisen_parameter": 0.88, "slope_cm-1_per_GPa": 2.6, "kinetic_energy_and_motion": "O 56%, Mn 42%"}, {"frequency_cm-1": 313, "symmetry": "Au", "allowed_in": "neither Raman nor infrared", "gruneisen_parameter": 0.96, "slope_cm-1_per_GPa": 2.9, "kinetic_energy_and_motion": "Mn 87%"}, {"frequency_cm-1": 313, "symmetry": "B2g", "allowed_in": "Raman", "gruneisen_parameter": 1.71, "slope_cm-1_per_GPa": 5.2, "kinetic_energy_and_motion": "O 59%, Mn 36%; stretches Mn–O"}, {"frequency_cm-1": 374, "symmetry": "B2g", "allowed_in": "Raman", "gruneisen_parameter": 0.44, "slope_cm-1_per_GPa": 1.6, "kinetic_energy_and_motion": "O 96%; bends PO₄ groups"}, {"frequency_cm-1": 387, "symmetry": "B3u", "allowed_in": "infrared", "gruneisen_parameter": 1.72, "slope_cm-1_per_GPa": 6.4, "kinetic_energy_and_motion": "O 58%, Mn 34%; stretches Mn–O"}, {"frequency_cm-1": 395, "symmetry": "B1u", "allowed_in": "infrared", "gruneisen_parameter": 1.46, "slope_cm-1_per_GPa": 5.6, "kinetic_energy_and_motion": "O 52%, Mn 33%; stretches Mn–O"}, {"frequency_cm-1": 400, "symmetry": "Au", "allowed_in": "neither Raman nor infrared", "gruneisen_parameter": 0.42, "slope_cm-1_per_GPa": 1.6, "kinetic_energy_and_motion": "O 98%; bends PO₄ groups"}, {"frequency_cm-1": 401, "symmetry": "B2u", "allowed_in": "infrared", "gruneisen_parameter": 0.54, "slope_cm-1_per_GPa": 2.1, "kinetic_energy_and_motion": "O 88%; bends PO₄ groups"}, {"frequency_cm-1": 412, "symmetry": "Ag", "allowed_in": "Raman", "gruneisen_parameter": 0.63, "slope_cm-1_per_GPa": 2.5, "kinetic_energy_and_motion": "O 98%; bends PO₄ groups"}, {"frequency_cm-1": 438, "symmetry": "B1g", "allowed_in": "Raman", "gruneisen_parameter": 0.61, "slope_cm-1_per_GPa": 2.6, "kinetic_energy_and_motion": "O 98%; bends PO₄ groups"}, {"frequency_cm-1": 445, "symmetry": "Ag", "allowed_in": "Raman", "gruneisen_parameter": 0.63, "slope_cm-1_per_GPa": 2.7, "kinetic_energy_and_motion": "O 99%; bends PO₄ groups"}, {"frequency_cm-1": 452, "symmetry": "B1u", "allowed_in": "infrared", "gruneisen_parameter": 0.85, "slope_cm-1_per_GPa": 3.7, "kinetic_energy_and_motion": "O 98%; bends PO₄ groups"}, {"frequency_cm-1": 454, "symmetry": "Au", "allowed_in": "neither Raman nor infrared", "gruneisen_parameter": 0.48, "slope_cm-1_per_GPa": 2.1, "kinetic_energy_and_motion": "O 97%; bends PO₄ groups"}, {"frequency_cm-1": 462, "symmetry": "B2g", "allowed_in": "Raman", "gruneisen_parameter": 0.66, "slope_cm-1_per_GPa": 3.0, "kinetic_energy_and_motion": "O 97%; bends PO₄ groups"}, {"frequency_cm-1": 465, "symmetry": "B2u", "allowed_in": "infrared", "gruneisen_parameter": 0.57, "slope_cm-1_per_GPa": 2.6, "kinetic_energy_and_motion": "O 90%; bends PO₄ groups"}, {"frequency_cm-1": 472, "symmetry": "Au", "allowed_in": "neither Raman nor infrared", "gruneisen_parameter": 0.69, "slope_cm-1_per_GPa": 3.1, "kinetic_energy_and_motion": "O 94%; bends PO₄ groups"}, {"frequency_cm-1": 474, "symmetry": "Ag", "allowed_in": "Raman", "gruneisen_parameter": 0.62, "slope_cm-1_per_GPa": 2.8, "kinetic_energy_and_motion": "O 99%; bends PO₄ groups"}, {"frequency_cm-1": 513, "symmetry": "B1g", "allowed_in": "Raman", "gruneisen_parameter": 0.33, "slope_cm-1_per_GPa": 1.6, "kinetic_energy_and_motion": "O 74%, P 25%; bends PO₄ groups"}, {"frequency_cm-1": 532, "symmetry": "B1u", "allowed_in": "infrared", "gruneisen_parameter": 0.53, "slope_cm-1_per_GPa": 2.8, "kinetic_energy_and_motion": "O 75%, P 18%; bends PO₄ groups"}, {"frequency_cm-1": 538, "symmetry": "B3u", "allowed_in": "infrared", "gruneisen_parameter": 0.08, "slope_cm-1_per_GPa": 0.4, "kinetic_energy_and_motion": "O 68%, P 30%; bends PO₄ groups"}, {"frequency_cm-1": 544, "symmetry": "B2g", "allowed_in": "Raman", "gruneisen_parameter": 0.13, "slope_cm-1_per_GPa": 0.7, "kinetic_energy_and_motion": "O 69%, P 29%; bends PO₄ groups"}, {"frequency_cm-1": 547, "symmetry": "B1g", "allowed_in": "Raman", "gruneisen_parameter": 0.2, "slope_cm-1_per_GPa": 1.1, "kinetic_energy_and_motion": "O 75%, P 25%; bends PO₄ groups"}, {"frequency_cm-1": 551, "symmetry": "B3g", "allowed_in": "Raman", "gruneisen_parameter": 0.19, "slope_cm-1_per_GPa": 1.0, "kinetic_energy_and_motion": "O 75%, P 24%; bends PO₄ groups"}, {"frequency_cm-1": 564, "symmetry": "B3u", "allowed_in": "infrared", "gruneisen_parameter": 0.27, "slope_cm-1_per_GPa": 1.5, "kinetic_energy_and_motion": "O 72%, P 22%; bends PO₄ groups"}, {"frequency_cm-1": 567, "symmetry": "B1u", "allowed_in": "infrared", "gruneisen_parameter": 0.31, "slope_cm-1_per_GPa": 1.7, "kinetic_energy_and_motion": "O 72%, P 25%; bends PO₄ groups"}, {"frequency_cm-1": 567, "symmetry": "B3g", "allowed_in": "Raman", "gruneisen_parameter": 0.34, "slope_cm-1_per_GPa": 1.9, "kinetic_energy_and_motion": "O 82%, P 17%; bends PO₄ groups"}, {"frequency_cm-1": 568, "symmetry": "B3u", "allowed_in": "infrared", "gruneisen_parameter": 0.43, "slope_cm-1_per_GPa": 2.4, "kinetic_energy_and_motion": "O 81%, P 17%; bends PO₄ groups"}, {"frequency_cm-1": 581, "symmetry": "B3g", "allowed_in": "Raman", "gruneisen_parameter": 0.31, "slope_cm-1_per_GPa": 1.8, "kinetic_energy_and_motion": "O 82%, P 18%; bends PO₄ groups"}, {"frequency_cm-1": 588, "symmetry": "B2u", "allowed_in": "infrared", "gruneisen_parameter": 0.37, "slope_cm-1_per_GPa": 2.1, "kinetic_energy_and_motion": "O 81%, P 18%; bends PO₄ groups"}, {"frequency_cm-1": 590, "symmetry": "B1u", "allowed_in": "infrared", "gruneisen_parameter": 0.52, "slope_cm-1_per_GPa": 3.0, "kinetic_energy_and_motion": "O 73%, P 25%; bends PO₄ groups"}, {"frequency_cm-1": 594, "symmetry": "Ag", "allowed_in": "Raman", "gruneisen_parameter": 0.51, "slope_cm-1_per_GPa": 2.9, "kinetic_energy_and_motion": "O 71%, P 28%; bends PO₄ groups"}, {"frequency_cm-1": 599, "symmetry": "B2g", "allowed_in": "Raman", "gruneisen_parameter": 0.55, "slope_cm-1_per_GPa": 3.2, "kinetic_energy_and_motion": "O 77%, P 23%; bends PO₄ groups"}, {"frequency_cm-1": 604, "symmetry": "Ag", "allowed_in": "Raman", "gruneisen_parameter": 0.53, "slope_cm-1_per_GPa": 3.1, "kinetic_energy_and_motion": "O 77%, P 23%; bends PO₄ groups"}, {"frequency_cm-1": 619, "symmetry": "B2u", "allowed_in": "infrared", "gruneisen_parameter": 0.66, "slope_cm-1_per_GPa": 3.9, "kinetic_energy_and_motion": "O 71%, P 22%; bends PO₄ groups"}, {"frequency_cm-1": 620, "symmetry": "Au", "allowed_in": "neither Raman nor infrared", "gruneisen_parameter": 0.62, "slope_cm-1_per_GPa": 3.7, "kinetic_energy_and_motion": "O 67%, P 27%; bends PO₄ groups"}, {"frequency_cm-1": 812, "symmetry": "B1g", "allowed_in": "Raman", "gruneisen_parameter": 0.5, "slope_cm-1_per_GPa": 3.9, "kinetic_energy_and_motion": "O 57%, P 43%; stretches P–O antisymmetrically"}, {"frequency_cm-1": 836, "symmetry": "B3u", "allowed_in": "infrared", "gruneisen_parameter": 0.65, "slope_cm-1_per_GPa": 5.2, "kinetic_energy_and_motion": "O 57%, P 43%; stretches P–O antisymmetrically"}, {"frequency_cm-1": 848, "symmetry": "B1u", "allowed_in": "infrared", "gruneisen_parameter": 0.64, "slope_cm-1_per_GPa": 5.3, "kinetic_energy_and_motion": "O 60%, P 40%; stretches P–O antisymmetrically"}, {"frequency_cm-1": 893, "symmetry": "B2g", "allowed_in": "Raman", "gruneisen_parameter": 0.48, "slope_cm-1_per_GPa": 4.2, "kinetic_energy_and_motion": "O 87%; stretches P–O"}, {"frequency_cm-1": 906, "symmetry": "B3g", "allowed_in": "Raman", "gruneisen_parameter": 0.66, "slope_cm-1_per_GPa": 5.8, "kinetic_energy_and_motion": "O 59%, P 41%; stretches P–O antisymmetrically"}, {"frequency_cm-1": 908, "symmetry": "B2u", "allowed_in": "infrared", "gruneisen_parameter": 0.58, "slope_cm-1_per_GPa": 5.1, "kinetic_energy_and_motion": "O 89%; stretches P–O"}, {"frequency_cm-1": 910, "symmetry": "Au", "allowed_in": "neither Raman nor infrared", "gruneisen_parameter": 0.56, "slope_cm-1_per_GPa": 5.0, "kinetic_energy_and_motion": "O 88%; stretches P–O"}, {"frequency_cm-1": 911, "symmetry": "Ag", "allowed_in": "Raman", "gruneisen_parameter": 0.62, "slope_cm-1_per_GPa": 5.5, "kinetic_energy_and_motion": "O 91%; stretches P–O"}, {"frequency_cm-1": 948, "symmetry": "B1u", "allowed_in": "infrared", "gruneisen_parameter": 0.65, "slope_cm-1_per_GPa": 6.0, "kinetic_energy_and_motion": "O 96%; stretches P–O symmetrically"}, {"frequency_cm-1": 957, "symmetry": "B3u", "allowed_in": "infrared", "gruneisen_parameter": 0.74, "slope_cm-1_per_GPa": 6.8, "kinetic_energy_and_motion": "O 58%, P 42%; stretches P–O antisymmetrically"}, {"frequency_cm-1": 960, "symmetry": "Ag", "allowed_in": "Raman", "gruneisen_parameter": 0.63, "slope_cm-1_per_GPa": 5.8, "kinetic_energy_and_motion": "O 98%; stretches P–O symmetrically"}, {"frequency_cm-1": 989, "symmetry": "B2g", "allowed_in": "Raman", "gruneisen_parameter": 0.64, "slope_cm-1_per_GPa": 6.1, "kinetic_energy_and_motion": "O 64%, P 35%; stretches P–O antisymmetrically"}, {"frequency_cm-1": 1021, "symmetry": "Au", "allowed_in": "neither Raman nor infrared", "gruneisen_parameter": 0.52, "slope_cm-1_per_GPa": 5.2, "kinetic_energy_and_motion": "O 72%, P 28%; stretches P–O antisymmetrically"}, {"frequency_cm-1": 1032, "symmetry": "B2u", "allowed_in": "infrared", "gruneisen_parameter": 0.52, "slope_cm-1_per_GPa": 5.1, "kinetic_energy_and_motion": "O 70%, P 30%; stretches P–O antisymmetrically"}, {"frequency_cm-1": 1035, "symmetry": "Ag", "allowed_in": "Raman", "gruneisen_parameter": 0.51, "slope_cm-1_per_GPa": 5.1, "kinetic_energy_and_motion": "O 62%, P 38%; stretches P–O antisymmetrically"}, {"frequency_cm-1": 1037, "symmetry": "B1u", "allowed_in": "infrared", "gruneisen_parameter": 0.53, "slope_cm-1_per_GPa": 5.3, "kinetic_energy_and_motion": "O 61%, P 39%; stretches P–O antisymmetrically"}, {"frequency_cm-1": 1051, "symmetry": "B2g", "allowed_in": "Raman", "gruneisen_parameter": 0.56, "slope_cm-1_per_GPa": 5.7, "kinetic_energy_and_motion": "O 67%, P 33%; stretches P–O antisymmetrically"}, {"frequency_cm-1": 1060, "symmetry": "Ag", "allowed_in": "Raman", "gruneisen_parameter": 0.55, "slope_cm-1_per_GPa": 5.6, "kinetic_energy_and_motion": "O 63%, P 37%; stretches P–O antisymmetrically"}, {"frequency_cm-1": 1090, "symmetry": "B2u", "allowed_in": "infrared", "gruneisen_parameter": 0.35, "slope_cm-1_per_GPa": 3.6, "kinetic_energy_and_motion": "O 55%, P 45%; stretches P–O antisymmetrically"}, {"frequency_cm-1": 1096, "symmetry": "B1g", "allowed_in": "Raman", "gruneisen_parameter": 0.44, "slope_cm-1_per_GPa": 4.7, "kinetic_energy_and_motion": "O 56%, P 44%; stretches P–O antisymmetrically"}, {"frequency_cm-1": 1098, "symmetry": "B3g", "allowed_in": "Raman", "gruneisen_parameter": 0.41, "slope_cm-1_per_GPa": 4.3, "kinetic_energy_and_motion": "O 56%, P 44%; stretches P–O antisymmetrically"}, {"frequency_cm-1": 1107, "symmetry": "B3g", "allowed_in": "Raman", "gruneisen_parameter": 0.4, "slope_cm-1_per_GPa": 4.3, "kinetic_energy_and_motion": "O 54%, P 46%; stretches P–O antisymmetrically"}, {"frequency_cm-1": 1112, "symmetry": "B3u", "allowed_in": "infrared", "gruneisen_parameter": 0.45, "slope_cm-1_per_GPa": 4.8, "kinetic_energy_and_motion": "O 55%, P 45%; stretches P–O antisymmetrically"}, {"frequency_cm-1": 1117, "symmetry": "B1u", "allowed_in": "infrared", "gruneisen_parameter": 0.45, "slope_cm-1_per_GPa": 4.9, "kinetic_energy_and_motion": "O 56%, P 44%; stretches P–O antisymmetrically"}], "bulk_modulus_GPa": 103, "percent_change_of_axes_for_1_percent_of_volume": {"a": 0.26, "b": 0.41, "c": 0.33}}, "ground_state": {"method": "r²SCAN+U", "program": "dft", "energy_above_hull_meV_per_atom": 0, "magnetic_order": "ferromagnetic", "kind_of_order_is_decided_in_this_method": false}, "notes_on_the_results": {"notes": ["A separate calculation of its harmonic spectrum, by frozen waves, found no imaginary mode at its own wavevectors.", "The remaining notes are on the crystal's structure and ground state.", "The magnetic order is undecided, since the lowest states are too close to rank with confidence.", "The gap depends on the order: in r²SCAN+U and on the same k-points, another state, with opposed spins and no net moment, has a gap that is 0.09 eV wider."]}, "run_times": {"this_property": ["r²SCAN+U relaxation in a fixed cell, 6 runs (38 atoms, 96 k-points, spin-polarised): from 44 s (1 step) to 2.0 min (6 steps) on 16 vCPUs (AMD EPYC), summing to 7.8 min.", "r²SCAN+U finite-difference Γ-point phonons with their ground state, 3 runs (38 atoms, 96 k-points, spin-polarised): 20 to 84 min each on 16 vCPUs, summing to 2.5 h.", "Together these used 42 vCPU-hours."]}}